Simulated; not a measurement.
{"formula": "TlH5P2O8", "space_group": "C2/c", "property": "Bader charges", "method": {"name": "r²SCAN, with Bader's analysis of the density", "program": "our DFT code", "known_error": "In our tests on over 100 crystals, our DFT code's and VASP's mean charges of an element differed by 0.01 e in the median, and by about 0.3 e at most, in perchlorates, where our DFT code's match a calculation with all the electrons."}, "notes": ["Sites are numbered by element in the order of the structure's list, and are given only where an element's atoms differ by 0.05 e or more.", "A Bader charge is not an oxidation state: in a salt it's usually smaller, and in an alloy it also counts how the atoms share the space.", "Our own script averages the atoms' charges, and gives any maximum of the density on a bond between two like atoms of a non-metal or metalloid to those atoms.", "The values leave out spin–orbit coupling.", "The remaining notes are on the crystal's structure and ground state.", "The gap in r²SCAN is typically 20 to 30% too narrow, by our tests.", "With spin–orbit coupling a gap in r²SCAN is usually too narrow, so it needn't be nearer the real one than the gap without."], "values": {"mean_charges_e": {"Tl": 0.9, "H": 0.67, "P": 3.88, "O": -1.5}, "charges_of_unlike_sites_e": {"O1": -1.51, "O2": -1.47, "O3": -1.49, "O4": -1.53}, "mean_basin_volumes_Å3": {"Tl": 32.6, "H": 1.3, "P": 2.9, "O": 17.5}}, "structure": {"cell": {"a": 10.198, "b": 7.78, "c": 9.594, "beta": 102.09}, "sites": [["Tl", "4a", 0, 0, 0], ["H", "4e", 0, 0.3015, 0.25], ["H", "8f", 0.1598, 0.4578, 0.4806], ["H", "8f", 0.1812, 0.268, 0.8228], ["P", "8f", 0.1831, 0.4434, 0.1965], ["O", "8f", 0.0801, 0.2979, 0.1752], ["O", "8f", 0.1516, 0.4164, 0.5773], ["O", "8f", 0.1787, 0.1371, 0.8173], ["O", "8f", 0.1922, 0.4631, 0.8364]], "relaxed_in": "r²SCAN", "starting_structure": "a measured one from the Crystallography Open Database"}, "ground_state": {"method": "r²SCAN", "program": "our DFT code", "energy_above_hull_meV_per_atom": 0, "magnetic_order": "none"}, "run_times": {"this_property": ["Our DFT code, r²SCAN single point with Bader charges (32 atoms, 108 k-points): 18 s on 16 vCPUs (AMD EPYC)."]}}